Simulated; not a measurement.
{"material": "Ni₃B on β-Ga₂O₃(100)", "family": "contacts to zinc oxide and gallium oxide", "design": {"semiconductor": "beta-Ga2O3", "face": "(100)", "contact": "Ni3B"}, "name": "Ni₃B on β-Ga₂O₃(100)", "semiconductor": "beta-Ga2O3", "semiconductor_face": "(100)", "contact": "Ni3B", "contact_structure": "relaxed from COD 8102955", "contact_space_group": "Pnma", "spin": "none, so any magnetic order is left out", "terminating_element": null, "segregated_element": null, "method": "Periodic cells of alternating semiconductor and contact, each with two interfaces and its own orientation of the contact, which takes the strain. The learned potential PET-MAD chose each cell's endings and arrangement. The DFT code then relaxed all but the semiconductor's middle in r²SCAN (PAW, 480 eV). A barrier joins r²SCAN's Fermi level to the bulk's HSE06 band edges through the electrostatic potential in that middle. It and the interface energy are means of the cell's two interfaces. The interface energy is against the bulk semiconductor and the strained contact, whose strain energy is the learned potential's, at the chemical potentials given, which are in the middle of any range that is left free, and against the pure element for any added atoms. That with no reservoir has each cell at the potentials that favour it least, of those that the two crystals allow. A relaxation has settled once its forces are under 0.12 eV/Å and the next step promises under 0.03 eV, or once they are under 0.35 eV/Å and two steps have gained under 0.03 eV.", "check_against_measurements": {"summary": "This method failed its comparison with measurements on such contacts. Against published electron barriers of 28 contacts on ZnO and β-Ga₂O₃, it was 0.57 eV off (root mean square), and 0.28 eV too low on average. The difference between two contacts was 0.75 eV off, which is worse than the 0.25 eV of predicting none, as it makes barriers vary with the metal far more than measured ones do. Compounds and interface energies are unchecked. That comparison came before the search was made to favour stoichiometric faces, and a rerun of most of its cases was still worse than predicting none. The calculated gaps of ZnO and β-Ga₂O₃ are only 2.50 and 4.19 eV, against a measured 3.35 (as quoted in Allen's thesis, University of Canterbury, 2008) and 4.88 (as quoted by Mock et al., Physical Review B 96, 245205, 2017), so hole barriers are probably too low. So these values are this method's, and aren't known to be a real contact's.", "properties": {}}, "notes": ["every interface is clean and at 0 K; the search lets the outer 3 to 4 Å of each crystal mix, which for a reactive metal can take up most or all of the contact, as that may be only 11 Å thick", "the search is short and can miss the lowest arrangement, and the barriers have no image lowering or band bending", "the k-mesh is shifted to leave out the zone's centre, so states at a band's very edge aren't sampled; a negative barrier means that the Fermi level lies in the band, and its size is rough", "in choosing the cells, any more or less O than a stoichiometric face has was priced at whichever end of the semiconductor's range of chemical potentials favours it least"], "caution": "Some of these results are doubtful; see the notes after them.", "electron_barrier_eV": 0.21, "hole_barrier_eV": 3.98, "hse06_band_gap_eV": 4.19, "interface_energy_J_per_m2": 2.42, "interface_energy_with_no_reservoir_J_per_m2": 2.46, "values_are": "means over the cells", "cells_without_a_result": 0, "barrier_standard_error_eV": 0.19, "barrier_standard_error_is": "from the 0.27 eV by which such a contact's cells usually scatter", "chemical_potentials_against_the_elements_eV": {"Ga": -2.61, "O": -1.74, "Ni": -0.16, "B": -0.48}, "cells": [{"contact_face": "(110)", "contact_strains_percent": [1.8, -4.2], "area_angstrom2": 70.6, "formula": "B29Ga64Ni83O96", "electron_barrier_eV": 0.15, "hole_barrier_eV": 4.04, "interface_energy_J_per_m2": 2.41, "k_mesh": [4, 4, 1], "largest_force_eV_per_angstrom": 0.066, "relaxation_settled": true, "thickest_mixed_layer_angstrom": 0.0, "contact_atoms": 112, "contact_atoms_over_3.6_angstrom_from_the_semiconductors": 79, "structure_from_the_learned_potential": {"lattice_angstrom": [[6.077, 5.808, 0.0], [-6.077, 5.808, 0.0], [-1.804, 3.987, 38.692]], "species": ["Ni", "Ni", "B", "B", "Ni", "Ni", "Ni", "Ni", "Ni", "Ni", "Ni", "Ni", "Ni", "B", "B", "Ni", "B", "B", "Ni", "Ni", "B", "Ni", "Ni", "Ni", "Ni", "Ni", "Ni", "Ni", "Ni", "Ni", "B", "B", "O", "O", "O", "Ga", "O", "O", "Ga", "O", "Ga", "O", "O", "Ga", "Ga", "Ga", "Ga", "Ga", "O", "O", "O", "O", "O", "O", "O", "O", "Ga", "Ga", "Ga", "Ga", "Ga", "Ga", "Ga", "Ga", "O", "O", "O", "O", "O", "O", "O", "O", "O", "O", "O", "O", "O", "O", "O", "O", "Ga", "Ga", "Ga", "Ga", "Ga", "Ga", "Ga", "Ga", "O", "O", "O", "O", "O", "O", "O", "O", "Ga", "Ga", "Ga", "Ga", "Ga", "Ga", "Ga", "Ga", "O", "O", "O", "O", "O", "O", "O", "O", "O", "O", "O", "O", "O", "O", "O", "O", "Ga", "Ga", "Ga", "Ga", "Ga", "Ga", "Ga", "Ga", "O", "O", "O", "O", "O", "O", "O", "O", "Ga", "Ga", "Ga", "Ga", "Ga", "Ga", "Ga", "Ga", "O", "O", "O", "O", "O", "O", "O", "O", "O", "O", "O", "O", "O", "O", "O", "O", "Ga", "Ga", "Ga", "Ga", "Ga", "Ga", "Ga", "Ga", "O", "O", "O", "O", "O", "O", "O", "O", "Ga", "Ga", "Ga", "Ga", "Ga", "Ga", "O", "O", "Ga", "O", "O", "O", "O", "O", "Ga", "O", "B", "B", "Ni", "Ni", "Ni", "Ni", "Ni", "Ni", "Ni", "Ni", "Ni", "Ni", "B", "B", "Ni", "Ni", "Ni", "Ni", "B", "B", "Ni", "Ni", "Ni", "Ni", "Ni", "Ni", "Ni", "Ni", "Ni", "B", "Ni", "B", "Ni", "Ni", "B", "B", "Ni", "Ni", "Ni", "Ni", "Ni", "Ni", "Ni", "Ni", "B", "B", "Ni", "Ni", "Ni", "Ni", "B", "B", "Ni", "Ni", "Ni", "Ni", "Ni", "Ni", "Ni", "Ni", "B", "B", "Ni", "Ni", "Ni", "Ni", "B", "B", "Ni", "Ni", "Ni", "Ni", "Ni", "Ni", "Ni", "Ni", "B", "B", "Ni", "Ni"], "cartesian_positions_angstrom": [[-2.596, 8.85, -15.828], [0.487, 5.915, -15.797], [-0.554, 9.163, -15.69], [2.506, 6.201, -15.616], [-0.555, 3.729, -15.358], [-3.622, 6.631, -15.34], [3.671, 7.741, -15.203], [0.637, 10.69, -15.169], [-3.129, 4.204, -15.13], [-0.09, 1.319, -15.094], [4.26, 5.238, -15.046], [1.185, 8.222, -15.031], [-1.203, 7.276, -14.792], [1.541, 2.456, -14.721], [-1.543, 5.306, -14.717], [1.956, 4.439, -14.564], [2.751, 8.515, -13.652], [5.687, 5.558, -13.585], [2.172, 6.574, -13.527], [-0.607, 9.238, -13.554], [0.344, 7.501, -13.419], [-2.986, 8.453, -13.371], [-0.083, 5.61, -13.329], [0.4, 3.192, -13.264], [-2.623, 6.05, -13.251], [-4.918, 6.763, -13.046], [-1.867, 3.857, -13.044], [-4.434, 4.28, -13.01], [4.604, 7.184, -13.002], [3.815, 4.88, -12.74], [-1.312, 7.388, -12.586], [1.618, 4.626, -12.529], [1.635, 4.476, -11.08], [-1.371, 7.337, -11.067], [1.502, 1.542, -11.032], [-0.098, 2.757, -10.982], [-1.591, 4.149, -11.001], [1.544, 10.079, -10.988], [3.022, 2.886, -10.961], [-1.621, 1.521, -10.974], [0.051, 8.82, -10.872], [1.522, 7.523, -10.93], [-1.525, 10.028, -10.907], [3.003, 8.701, -10.8], [-1.493, 5.728, -10.045], [-4.534, 5.828, -9.978], [1.527, 5.985, -9.955], [4.548, 5.788, -9.934], [3.021, 2.878, -9.031], [-0.008, 2.901, -9.03], [-2.992, 5.87, -9.015], [-0.007, 5.825, -9.003], [0.018, 0.053, -8.98], [3.028, 5.865, -8.944], [-0.004, 8.714, -8.938], [-3.044, 2.91, -8.888], [1.506, 2.912, -7.936], [-1.548, 8.717, -7.91], [-1.493, 2.914, -7.876], [1.502, 8.734, -7.837], [-3.026, 5.75, -7.036], [-0.001, 5.732, -7.028], [0.0, 11.552, -7.023], [3.03, 5.72, -7.011], [4.551, 4.52, -7.04], [1.511, 4.505, -7.031], [-1.508, 4.526, -7.015], [-4.552, 4.548, -7.01], [-4.55, 7.158, -6.928], [-1.526, 7.15, -6.916], [4.573, 7.145, -6.903], [1.505, 7.136, -6.901], [-3.038, 5.96, -5.074], [0.001, 0.15, -5.071], [-0.001, 5.958, -5.071], [3.039, 5.957, -5.072], [-3.038, 8.578, -4.931], [0.0, 2.77, -4.931], [0.0, 8.578, -4.931], [3.038, 8.578, -4.931], [-1.519, 7.369, -4.864], [1.519, 1.561, -4.864], [1.519, 7.369, -4.864], [-1.519, 1.561, -4.864], [-3.038, 4.38, -4.054], [0.0, 10.188, -4.054], [0.0, 4.38, -4.054], [3.038, 4.38, -4.054], [-1.519, 4.423, -3.02], [-4.557, 4.423, -3.02], [1.519, 4.423, -3.02], [4.557, 4.423, -3.02], [-1.519, 7.234, -2.931], [-4.557, 7.234, -2.931], [1.519, 7.234, -2.931], [4.557, 7.234, -2.931], [0.0, 7.276, -1.897], [-3.038, 7.276, -1.897], [3.038, 7.276, -1.897], [0.0, 1.469, -1.897], [-1.519, 4.288, -1.087], [1.519, 10.096, -1.087], [1.519, 4.288, -1.087], [-1.519, 10.096, -1.087], [0.0, 3.079, -1.02], [-3.038, 3.079, -1.02], [3.038, 3.079, -1.02], [0.0, 8.886, -1.02], [0.0, 5.69, -0.913], [-3.038, 5.69, -0.913], [3.038, 5.69, -0.913], [0.0, 11.498, -0.913], [-1.519, 4.504, 0.913], [-4.557, 4.504, 0.913], [1.519, 4.504, 0.913], [4.557, 4.504, 0.913], [-1.519, 7.116, 1.02], [-4.557, 7.116, 1.02], [1.519, 7.116, 1.02], [4.557, 7.116, 1.02], [0.0, 5.907, 1.087], [-3.038, 5.907, 1.087], [3.038, 5.907, 1.087], [0.0, 0.099, 1.087], [-1.519, 2.918, 1.897], [1.519, 8.726, 1.897], [1.519, 2.918, 1.897], [-1.519, 8.726, 1.897], [0.0, 2.961, 2.931], [-3.038, 2.961, 2.931], [3.038, 2.961, 2.931], [0.0, 8.769, 2.931], [0.0, 5.772, 3.02], [-3.038, 5.772, 3.02], [3.038, 5.772, 3.02], [0.0, 11.58, 3.02], [1.519, 5.814, 4.054], [-1.519, 5.814, 4.054], [4.557, 5.814, 4.054], [-4.557, 5.814, 4.054], [0.0, 2.826, 4.864], [3.038, 8.634, 4.864], [-3.038, 8.634, 4.864], [0.0, 8.634, 4.864], [1.519, 1.616, 4.931], [-1.519, 1.616, 4.931], [-1.519, 7.424, 4.931], [1.519, 7.424, 4.931], [1.518, 4.236, 5.075], [-1.518, 4.233, 5.076], [-1.52, 10.049, 5.077], [1.521, 10.046, 5.073], [0.004, 8.874, 6.898], [3.022, 3.048, 6.904], [-3.03, 3.042, 6.915], [0.004, 3.031, 6.936], [-0.002, 5.64, 7.008], [-3.039, 5.667, 7.026], [3.033, 5.683, 7.04], [0.005, 11.485, 7.068], [4.548, 4.48, 7.016], [-4.55, 4.466, 7.018], [-1.525, 4.438, 7.036], [1.522, 4.445, 7.037], [0.002, 7.268, 7.81], [-3.066, 7.284, 7.883], [3.057, 7.288, 7.918], [0.019, 1.477, 7.952], [-1.508, 7.295, 8.889], [1.49, 7.332, 8.932], [-1.548, 10.136, 8.958], [1.551, 10.143, 8.987], [-1.532, 4.308, 9.008], [1.521, 4.338, 9.006], [-1.51, 1.504, 9.029], [-4.538, 7.264, 9.043], [-0.008, 10.061, 9.89], [-0.004, 4.342, 10.004], [3.042, 4.401, 10.02], [-3.034, 4.448, 10.023], [-1.509, 7.279, 10.791], [1.411, 7.232, 10.832], [3.005, 6.02, 10.9], [-0.054, 5.936, 10.974], [4.581, 7.265, 10.959], [-0.054, 8.567, 10.987], [-2.944, 8.63, 10.996], [-2.933, 5.984, 11.021], [0.05, 2.789, 11.018], [-0.081, 11.55, 11.026], [-4.455, 7.365, 11.015], [2.922, 8.68, 11.071], [-0.045, 11.418, 12.494], [2.912, 8.52, 12.572], [-0.555, 9.419, 12.801], [2.491, 6.497, 12.821], [0.068, 5.664, 13.028], [0.534, 3.169, 13.033], [-2.974, 8.588, 13.054], [-2.478, 6.079, 13.063], [-1.712, 3.854, 13.287], [-4.282, 4.288, 13.352], [-4.765, 6.787, 13.32], [-1.258, 1.332, 13.356], [1.762, 4.609, 13.65], [-1.272, 7.527, 13.674], [0.816, 7.869, 13.789], [3.842, 4.932, 13.819], [-0.041, 11.128, 14.611], [2.999, 8.242, 14.645], [-1.072, 2.755, 14.808], [-4.098, 5.631, 14.826], [-0.993, 8.918, 15.142], [2.034, 6.014, 15.137], [0.144, 4.287, 15.138], [-2.9, 7.188, 15.159], [-0.582, 6.517, 15.273], [2.44, 3.606, 15.285], [-2.386, 4.737, 15.408], [0.625, 1.831, 15.433], [4.404, 6.69, 15.784], [1.042, 7.622, 15.768], [1.368, 9.606, 15.797], [4.071, 4.705, 15.782], [-4.287, 5.926, 16.805], [-1.252, 3.015, 16.796], [-3.926, 7.883, 16.792], [-0.882, 4.972, 16.787], [-0.538, 10.806, 17.164], [2.505, 7.892, 17.163], [-2.306, 8.964, 17.274], [0.731, 6.061, 17.273], [3.022, 5.377, 17.347], [-0.011, 8.284, 17.344], [1.116, 3.66, 17.411], [-1.911, 6.562, 17.412], [4.194, 6.943, 17.795], [1.149, 9.861, 17.789], [0.134, 1.446, 17.909], [-2.905, 4.347, 17.895], [-3.712, 7.635, 18.788], [-0.678, 4.726, 18.786], [-1.699, 7.93, 18.904], [1.341, 5.023, 18.905], [-4.692, 5.417, 19.27], [-1.65, 2.509, 19.263], [-0.522, 9.499, 19.335], [2.517, 6.596, 19.332], [4.826, 5.918, 19.427], [1.775, 8.823, 19.408], [3.048, 4.094, 19.506], [-0.001, 6.99, 19.491], [0.382, 1.198, 19.893], [-2.654, 4.101, 19.875], [0.72, 3.167, 19.902], [-2.324, 6.069, 19.902], [-1.924, 8.199, 20.899], [1.117, 5.298, 20.902], [-1.558, 10.163, 20.92], [1.44, 7.272, 20.888], [-4.24, 7.259, 21.31], [-1.213, 4.361, 21.316], [0.079, 11.251, 21.421], [3.099, 8.336, 21.37], [-0.679, 1.864, 21.479], [-3.714, 4.743, 21.464], [3.502, 5.945, 21.532], [0.454, 8.853, 21.562], [0.494, 3.412, 21.898], [-2.546, 6.29, 21.911], [2.501, 3.736, 22.004], [-0.548, 6.636, 21.996]]}, "structure_relaxed_in_r2scan": {"lattice_angstrom": [[6.077, 5.808, 0.0], [-6.077, 5.808, 0.0], [-1.879, 3.948, 38.718]], "species": ["Ni", "Ni", "B", "B", "Ni", "Ni", "Ni", "Ni", "Ni", "Ni", "Ni", "Ni", "Ni", "B", "B", "Ni", "B", "B", "Ni", "Ni", "B", "Ni", "Ni", "Ni", "Ni", "Ni", "Ni", "Ni", "Ni", "Ni", "B", "B", "O", "O", "O", "Ga", "O", "O", "Ga", "O", "Ga", "O", "O", "Ga", "Ga", "Ga", "Ga", "Ga", "O", "O", "O", "O", "O", "O", "O", "O", "Ga", "Ga", "Ga", "Ga", "Ga", "Ga", "Ga", "Ga", "O", "O", "O", "O", "O", "O", "O", "O", "O", "O", "O", "O", "O", "O", "O", "O", "Ga", "Ga", "Ga", "Ga", "Ga", "Ga", "Ga", "Ga", "O", "O", "O", "O", "O", "O", "O", "O", "Ga", "Ga", "Ga", "Ga", "Ga", "Ga", "Ga", "Ga", "O", "O", "O", "O", "O", "O", "O", "O", "O", "O", "O", "O", "O", "O", "O", "O", "Ga", "Ga", "Ga", "Ga", "Ga", "Ga", "Ga", "Ga", "O", "O", "O", "O", "O", "O", "O", "O", "Ga", "Ga", "Ga", "Ga", "Ga", "Ga", "Ga", "Ga", "O", "O", "O", "O", "O", "O", "O", "O", "O", "O", "O", "O", "O", "O", "O", "O", "Ga", "Ga", "Ga", "Ga", "Ga", "Ga", "Ga", "Ga", "O", "O", "O", "O", "O", "O", "O", "O", "Ga", "Ga", "Ga", "Ga", "Ga", "Ga", "O", "O", "Ga", "O", "O", "O", "O", "O", "Ga", "O", "B", "B", "Ni", "Ni", "Ni", "Ni", "Ni", "Ni", "Ni", "Ni", "Ni", "Ni", "B", "B", "Ni", "Ni", "Ni", "Ni", "B", "B", "Ni", "Ni", "Ni", "Ni", "Ni", "Ni", "Ni", "Ni", "Ni", "B", "Ni", "B", "Ni", "Ni", "B", "B", "Ni", "Ni", "Ni", "Ni", "Ni", "Ni", "Ni", "Ni", "B", "B", "Ni", "Ni", "Ni", "Ni", "B", "B", "Ni", "Ni", "Ni", "Ni", "Ni", "Ni", "Ni", "Ni", "B", "B", "Ni", "Ni", "Ni", "Ni", "B", "B", "Ni", "Ni", "Ni", "Ni", "Ni", "Ni", "Ni", "Ni", "B", "B", "Ni", "Ni"], "cartesian_positions_angstrom": [[-2.562, 8.845, -15.837], [0.502, 5.891, -15.846], [-0.528, 9.156, -15.715], [2.509, 6.198, -15.631], [-0.516, 3.717, -15.363], [-3.588, 6.629, -15.384], [3.665, 7.746, -15.227], [0.64, 10.694, -15.194], [-3.128, 4.198, -15.183], [-0.089, 1.319, -15.182], [4.261, 5.256, -15.083], [1.186, 8.193, -15.068], [-1.187, 7.244, -14.808], [1.55, 2.439, -14.754], [-1.541, 5.278, -14.76], [1.975, 4.422, -14.569], [2.737, 8.498, -13.666], [5.692, 5.501, -13.588], [2.161, 6.566, -13.552], [-0.631, 9.215, -13.611], [0.36, 7.514, -13.408], [-2.985, 8.408, -13.37], [-0.08, 5.602, -13.353], [0.447, 3.166, -13.259], [-2.611, 6.009, -13.281], [-4.919, 6.701, -13.189], [-1.849, 3.802, -13.136], [-4.441, 4.25, -13.052], [4.634, 7.139, -13.062], [3.776, 4.855, -12.794], [-1.285, 7.342, -12.608], [1.638, 4.685, -12.536], [1.645, 4.512, -11.089], [-1.356, 7.346, -11.07], [1.508, 1.608, -10.916], [-0.121, 2.736, -11.0], [-1.593, 4.135, -10.925], [1.538, 10.092, -10.958], [3.017, 2.888, -10.965], [-1.649, 1.519, -10.943], [0.049, 8.839, -10.829], [1.513, 7.562, -10.848], [-1.52, 10.016, -10.873], [3.002, 8.722, -10.768], [-1.496, 5.739, -10.038], [-4.54, 5.85, -9.965], [1.522, 5.991, -9.946], [4.537, 5.787, -9.926], [3.031, 2.9, -8.984], [-0.018, 2.908, -8.986], [-2.993, 5.868, -8.979], [-0.011, 5.84, -8.971], [0.007, 0.039, -8.947], [3.019, 5.857, -8.911], [-0.012, 8.726, -8.88], [-3.049, 2.919, -8.835], [1.503, 2.916, -7.938], [-1.555, 8.732, -7.881], [-1.493, 2.926, -7.864], [1.499, 8.739, -7.817], [-3.028, 5.748, -7.034], [-0.002, 5.728, -7.027], [-0.002, 11.552, -7.018], [3.026, 5.717, -7.004], [4.548, 4.522, -6.967], [1.507, 4.501, -6.987], [-1.511, 4.528, -6.959], [-4.554, 4.546, -6.952], [-4.553, 7.16, -6.892], [-1.529, 7.154, -6.875], [4.571, 7.148, -6.865], [1.502, 7.136, -6.86], [-3.04, 5.969, -5.038], [0.0, 0.16, -5.034], [-0.002, 5.966, -5.036], [3.035, 5.965, -5.037], [-3.038, 8.578, -4.931], [0.0, 2.77, -4.931], [0.0, 8.578, -4.931], [3.038, 8.578, -4.931], [-1.519, 7.369, -4.864], [1.519, 1.561, -4.864], [1.519, 7.369, -4.864], [-1.519, 1.561, -4.864], [-3.038, 4.38, -4.054], [0.0, 10.188, -4.054], [0.0, 4.38, -4.054], [3.038, 4.38, -4.054], [-1.519, 4.423, -3.02], [-4.557, 4.423, -3.02], [1.519, 4.423, -3.02], [4.557, 4.423, -3.02], [-1.519, 7.234, -2.931], [-4.557, 7.234, -2.931], [1.519, 7.234, -2.931], [4.557, 7.234, -2.931], [0.0, 7.276, -1.897], [-3.038, 7.276, -1.897], [3.038, 7.276, -1.897], [0.0, 1.469, -1.897], [-1.519, 4.288, -1.087], [1.519, 10.096, -1.087], [1.519, 4.288, -1.087], [-1.519, 10.096, -1.087], [0.0, 3.079, -1.02], [-3.038, 3.079, -1.02], [3.038, 3.079, -1.02], [0.0, 8.886, -1.02], [0.0, 5.69, -0.913], [-3.038, 5.69, -0.913], [3.038, 5.69, -0.913], [0.0, 11.498, -0.913], [-1.519, 4.504, 0.913], [-4.557, 4.504, 0.913], [1.519, 4.504, 0.913], [4.557, 4.504, 0.913], [-1.519, 7.116, 1.02], [-4.557, 7.116, 1.02], [1.519, 7.116, 1.02], [4.557, 7.116, 1.02], [0.0, 5.907, 1.087], [-3.038, 5.907, 1.087], [3.038, 5.907, 1.087], [0.0, 0.099, 1.087], [-1.519, 2.918, 1.897], [1.519, 8.726, 1.897], [1.519, 2.918, 1.897], [-1.519, 8.726, 1.897], [0.0, 2.961, 2.931], [-3.038, 2.961, 2.931], [3.038, 2.961, 2.931], [0.0, 8.769, 2.931], [0.0, 5.772, 3.02], [-3.038, 5.772, 3.02], [3.038, 5.772, 3.02], [0.0, 11.58, 3.02], [1.519, 5.814, 4.054], [-1.519, 5.814, 4.054], [4.557, 5.814, 4.054], [-4.557, 5.814, 4.054], [0.0, 2.826, 4.864], [3.038, 8.634, 4.864], [-3.038, 8.634, 4.864], [0.0, 8.634, 4.864], [1.519, 1.616, 4.931], [-1.519, 1.616, 4.931], [-1.519, 7.424, 4.931], [1.519, 7.424, 4.931], [1.52, 4.228, 5.038], [-1.518, 4.227, 5.04], [-1.52, 10.042, 5.041], [1.523, 10.039, 5.037], [0.009, 8.872, 6.856], [3.026, 3.052, 6.867], [-3.032, 3.042, 6.877], [0.004, 3.038, 6.89], [0.003, 5.653, 6.951], [-3.037, 5.673, 6.972], [3.033, 5.689, 6.98], [0.009, 11.498, 6.997], [4.555, 4.488, 7.007], [-4.55, 4.471, 7.015], [-1.522, 4.447, 7.03], [1.524, 4.451, 7.032], [0.012, 7.268, 7.806], [-3.061, 7.28, 7.874], [3.053, 7.282, 7.907], [0.021, 1.477, 7.936], [-1.5, 7.307, 8.848], [1.496, 7.337, 8.907], [-1.532, 10.156, 8.919], [1.538, 10.144, 8.954], [-1.535, 4.318, 8.963], [1.522, 4.356, 8.968], [-1.511, 1.494, 8.974], [-4.536, 7.274, 8.988], [-0.008, 10.065, 9.896], [-0.007, 4.339, 9.986], [3.049, 4.408, 9.991], [-3.038, 4.463, 9.997], [-1.51, 7.272, 10.775], [1.411, 7.222, 10.846], [3.023, 6.034, 10.85], [-0.055, 5.942, 10.924], [4.598, 7.266, 10.944], [-0.057, 8.563, 10.963], [-2.921, 8.645, 10.947], [-2.951, 6.021, 10.936], [0.036, 2.756, 10.92], [-0.072, 11.553, 11.028], [-4.438, 7.402, 11.031], [2.938, 8.703, 11.051], [-0.042, 11.383, 12.501], [2.901, 8.554, 12.549], [-0.512, 9.441, 12.822], [2.535, 6.545, 12.824], [0.113, 5.648, 13.089], [0.613, 3.181, 13.159], [-2.93, 8.574, 13.105], [-2.415, 6.076, 13.168], [-1.67, 3.838, 13.286], [-4.244, 4.294, 13.387], [-4.74, 6.769, 13.311], [-1.195, 1.339, 13.355], [1.82, 4.642, 13.653], [-1.218, 7.538, 13.66], [0.842, 7.874, 13.795], [3.868, 4.949, 13.82], [-0.013, 11.122, 14.62], [3.03, 8.24, 14.629], [-1.054, 2.774, 14.838], [-4.079, 5.652, 14.862], [-0.975, 8.925, 15.145], [2.054, 6.035, 15.144], [0.15, 4.305, 15.216], [-2.899, 7.207, 15.22], [-0.584, 6.534, 15.285], [2.448, 3.634, 15.299], [-2.372, 4.735, 15.411], [0.649, 1.833, 15.43], [4.431, 6.692, 15.793], [1.047, 7.625, 15.775], [1.402, 9.603, 15.822], [4.097, 4.709, 15.784], [-4.307, 5.926, 16.821], [-1.267, 3.011, 16.81], [-3.929, 7.881, 16.815], [-0.897, 4.972, 16.811], [-0.538, 10.803, 17.194], [2.505, 7.885, 17.187], [-2.311, 8.957, 17.275], [0.722, 6.048, 17.272], [3.028, 5.379, 17.342], [-0.008, 8.282, 17.349], [1.116, 3.651, 17.429], [-1.92, 6.555, 17.429], [4.197, 6.94, 17.795], [1.148, 9.856, 17.801], [0.125, 1.444, 17.926], [-2.914, 4.343, 17.906], [-3.722, 7.621, 18.799], [-0.689, 4.713, 18.796], [-1.718, 7.928, 18.906], [1.317, 5.015, 18.909], [-4.702, 5.412, 19.284], [-1.67, 2.504, 19.274], [-0.546, 9.489, 19.343], [2.483, 6.585, 19.331], [4.797, 5.917, 19.438], [1.754, 8.82, 19.423], [3.021, 4.084, 19.492], [-0.026, 6.981, 19.49], [0.351, 1.179, 19.906], [-2.684, 4.086, 19.886], [0.699, 3.14, 19.911], [-2.338, 6.044, 19.905], [-1.964, 8.174, 20.891], [1.072, 5.273, 20.893], [-1.601, 10.138, 20.914], [1.417, 7.239, 20.9], [-4.277, 7.223, 21.321], [-1.24, 4.325, 21.318], [0.04, 11.205, 21.418], [3.061, 8.304, 21.384], [-0.714, 1.825, 21.489], [-3.735, 4.719, 21.478], [3.441, 5.902, 21.53], [0.419, 8.811, 21.567], [0.457, 3.37, 21.891], [-2.573, 6.279, 21.894], [2.454, 3.699, 21.991], [-0.58, 6.616, 22.0]]}}, {"contact_face": "(110)", "contact_strains_percent": [1.8, -4.2], "area_angstrom2": 70.6, "formula": "B24Ga64Ni71O96", "electron_barrier_eV": 0.27, "hole_barrier_eV": 3.92, "interface_energy_J_per_m2": 2.42, "k_mesh": [4, 4, 1], "largest_force_eV_per_angstrom": 0.106, "relaxation_settled": true, "thickest_mixed_layer_angstrom": 0.0, "contact_atoms": 95, "contact_atoms_over_3.6_angstrom_from_the_semiconductors": 62, "structure_from_the_learned_potential": {"lattice_angstrom": [[6.077, 5.808, 0.0], [-6.077, 5.808, 0.0], [-0.973, -0.982, 36.584]], "species": ["Ni", "Ni", "B", "B", "Ni", "Ni", "Ni", "Ni", "Ni", "Ni", "Ni", "Ni", "B", "B", "Ni", "Ni", "Ni", "Ni", "B", "B", "Ni", "Ni", "Ni", "Ni", "Ni", "Ni", "Ni", "Ni", "Ni", "Ni", "B", "B", "O", "O", "Ga", "O", "Ga", "O", "O", "O", "O", "O", "Ga", "Ga", "Ga", "Ga", "Ga", "Ga", "O", "O", "O", "O", "O", "O", "O", "O", "Ga", "Ga", "Ga", "Ga", "Ga", "Ga", "Ga", "Ga", "O", "O", "O", "O", "O", "O", "O", "O", "O", "O", "O", "O", "O", "O", "O", "O", "Ga", "Ga", "Ga", "Ga", "Ga", "Ga", "Ga", "Ga", "O", "O", "O", "O", "O", "O", "O", "O", "Ga", "Ga", "Ga", "Ga", "Ga", "Ga", "Ga", "Ga", "O", "O", "O", "O", "O", "O", "O", "O", "O", "O", "O", "O", "O", "O", "O", "O", "Ga", "Ga", "Ga", "Ga", "Ga", "Ga", "Ga", "Ga", "O", "O", "O", "O", "O", "O", "O", "O", "Ga", "Ga", "Ga", "Ga", "Ga", "Ga", "Ga", "Ga", "O", "O", "O", "O", "O", "O", "O", "O", "O", "O", "O", "O", "O", "O", "O", "O", "Ga", "Ga", "Ga", "Ga", "Ga", "Ga", "Ga", "Ga", "O", "O", "O", "O", "O", "O", "O", "O", "Ga", "Ga", "Ga", "Ga", "Ga", "Ga", "O", "O", "O", "O", "O", "O", "Ga", "O", "Ga", "O", "B", "B", "Ni", "Ni", "Ni", "Ni", "Ni", "Ni", "Ni", "Ni", "Ni", "Ni", "B", "B", "Ni", "Ni", "Ni", "B", "B", "Ni", "Ni", "Ni", "Ni", "Ni", "Ni", "Ni", "Ni", "B", "B", "Ni", "Ni", "Ni", "Ni", "B", "B", "Ni", "Ni", "Ni", "Ni", "Ni", "Ni", "Ni", "Ni", "B", "B", "Ni", "Ni", "Ni", "Ni", "B", "B", "Ni", "Ni", "Ni", "Ni", "Ni", "Ni", "Ni", "Ni", "B", "B", "Ni", "Ni"], "cartesian_positions_angstrom": [[-5.533, 5.756, -15.849], [-2.49, 8.658, -15.842], [-3.493, 5.443, -15.72], [-0.459, 8.346, -15.717], [-0.511, 2.126, -15.387], [2.574, 5.056, -15.343], [0.716, 6.792, -15.231], [-2.315, 3.896, -15.214], [2.999, 7.475, -15.148], [-0.017, 4.548, -15.113], [1.26, 9.321, -15.111], [-1.771, 6.41, -15.077], [4.585, 6.336, -14.742], [1.621, 3.465, -14.716], [-4.117, 7.299, -14.712], [-1.071, 10.188, -14.708], [-3.662, 5.251, -13.695], [-0.617, 8.126, -13.687], [-3.384, 3.205, -13.653], [-0.288, 6.103, -13.627], [0.027, 0.29, -13.402], [3.144, 3.191, -13.386], [0.461, 2.672, -13.297], [3.548, 5.613, -13.237], [-1.839, 2.04, -13.101], [1.24, 4.891, -13.06], [1.667, 7.35, -13.022], [-1.362, 4.504, -13.01], [0.796, 9.716, -12.774], [-2.209, 6.787, -12.722], [-4.322, 7.052, -12.597], [-1.216, 10.078, -12.56], [-4.466, 7.211, -11.124], [-1.471, 10.13, -11.051], [-0.078, 3.052, -11.002], [-1.575, 1.682, -11.042], [3.021, 2.968, -10.959], [1.57, 7.35, -10.979], [1.509, 4.284, -11.006], [-1.605, 4.297, -10.967], [-1.534, 7.402, -10.92], [1.535, 9.961, -10.916], [0.027, 8.536, -10.852], [-3.059, 2.925, -10.81], [4.576, 5.929, -10.049], [-4.548, 5.725, -9.972], [1.549, 5.8, -9.955], [-1.531, 5.831, -9.934], [-0.004, 2.894, -9.04], [3.024, 2.916, -9.026], [-0.004, 0.073, -9.016], [3.09, 5.846, -8.997], [0.014, 5.867, -8.978], [-3.056, 5.865, -8.952], [-0.007, 8.7, -8.947], [-3.043, 2.891, -8.9], [1.507, 2.907, -7.937], [-1.549, 8.725, -7.903], [-1.489, 2.914, -7.888], [1.503, 8.722, -7.846], [-0.008, 11.556, -7.033], [3.049, 5.726, -7.031], [0.007, 5.735, -7.022], [-3.04, 5.74, -7.014], [1.525, 4.518, -7.061], [-1.507, 4.527, -7.028], [4.56, 4.518, -7.02], [-4.572, 4.539, -7.019], [-4.565, 7.159, -6.922], [-1.529, 7.152, -6.916], [4.572, 7.146, -6.912], [1.522, 7.134, -6.901], [-3.039, 5.958, -5.072], [0.002, 0.151, -5.072], [-0.001, 5.956, -5.074], [3.04, 5.955, -5.078], [-3.038, 8.578, -4.931], [0.0, 2.77, -4.931], [0.0, 8.578, -4.931], [3.038, 8.578, -4.931], [-1.519, 7.369, -4.864], [1.519, 1.561, -4.864], [1.519, 7.369, -4.864], [-1.519, 1.561, -4.864], [-3.038, 4.38, -4.054], [0.0, 10.188, -4.054], [0.0, 4.38, -4.054], [3.038, 4.38, -4.054], [-1.519, 4.423, -3.02], [-4.557, 4.423, -3.02], [1.519, 4.423, -3.02], [4.557, 4.423, -3.02], [-1.519, 7.234, -2.931], [-4.557, 7.234, -2.931], [1.519, 7.234, -2.931], [4.557, 7.234, -2.931], [0.0, 7.276, -1.897], [-3.038, 7.276, -1.897], [3.038, 7.276, -1.897], [0.0, 1.469, -1.897], [-1.519, 4.288, -1.087], [1.519, 10.096, -1.087], [1.519, 4.288, -1.087], [-1.519, 10.096, -1.087], [0.0, 3.079, -1.02], [-3.038, 3.079, -1.02], [3.038, 3.079, -1.02], [0.0, 8.886, -1.02], [0.0, 5.69, -0.913], [-3.038, 5.69, -0.913], [3.038, 5.69, -0.913], [0.0, 11.498, -0.913], [-1.519, 4.504, 0.913], [-4.557, 4.504, 0.913], [1.519, 4.504, 0.913], [4.557, 4.504, 0.913], [-1.519, 7.116, 1.02], [-4.557, 7.116, 1.02], [1.519, 7.116, 1.02], [4.557, 7.116, 1.02], [0.0, 5.907, 1.087], [-3.038, 5.907, 1.087], [3.038, 5.907, 1.087], [0.0, 0.099, 1.087], [-1.519, 2.918, 1.897], [1.519, 8.726, 1.897], [1.519, 2.918, 1.897], [-1.519, 8.726, 1.897], [0.0, 2.961, 2.931], [-3.038, 2.961, 2.931], [3.038, 2.961, 2.931], [0.0, 8.769, 2.931], [0.0, 5.772, 3.02], [-3.038, 5.772, 3.02], [3.038, 5.772, 3.02], [0.0, 11.58, 3.02], [1.519, 5.814, 4.054], [-1.519, 5.814, 4.054], [4.557, 5.814, 4.054], [-4.557, 5.814, 4.054], [0.0, 2.826, 4.864], [3.038, 8.634, 4.864], [-3.038, 8.634, 4.864], [0.0, 8.634, 4.864], [1.519, 1.616, 4.931], [-1.519, 1.616, 4.931], [-1.519, 7.424, 4.931], [1.519, 7.424, 4.931], [1.516, 4.241, 5.079], [-1.518, 4.234, 5.072], [-1.519, 10.047, 5.076], [1.523, 10.042, 5.07], [3.035, 3.069, 6.892], [0.015, 8.852, 6.912], [-0.017, 3.044, 6.917], [-3.025, 3.029, 6.926], [-3.025, 5.643, 7.008], [-0.012, 11.482, 7.008], [-0.004, 5.669, 7.027], [3.036, 5.679, 7.082], [-4.561, 4.452, 7.014], [4.556, 4.466, 7.029], [1.509, 4.471, 7.03], [-1.514, 4.436, 7.036], [-3.03, 7.28, 7.808], [-0.029, 1.464, 7.89], [0.042, 7.278, 7.895], [3.058, 7.292, 7.959], [-1.523, 7.288, 8.894], [-4.543, 7.29, 8.888], [1.529, 10.15, 8.947], [-1.513, 10.146, 8.989], [1.468, 4.338, 8.987], [1.535, 7.305, 9.035], [-1.529, 4.282, 9.034], [-1.502, 1.484, 9.062], [3.01, 4.419, 9.943], [-3.061, 4.523, 9.967], [0.027, 10.104, 9.978], [-0.013, 4.248, 10.047], [-1.56, 7.468, 10.785], [-4.511, 7.277, 10.796], [-0.039, 8.547, 10.933], [-3.013, 6.084, 10.933], [-3.08, 8.67, 10.962], [3.032, 5.936, 10.992], [-5.923, 5.844, 10.994], [-0.057, 5.87, 11.008], [1.492, 7.304, 10.984], [0.094, 2.687, 11.035], [4.694, 7.054, 11.018], [2.647, 8.997, 11.233], [-0.216, 5.961, 12.503], [-3.057, 3.213, 12.592], [-2.221, 6.366, 12.812], [2.995, 2.922, 12.994], [3.349, 5.39, 13.007], [-0.105, 11.488, 13.023], [0.407, 2.372, 13.07], [1.076, 4.615, 13.215], [4.189, 7.578, 13.248], [-1.45, 4.167, 13.366], [1.49, 7.016, 13.384], [-0.68, 8.086, 13.452], [-1.262, 10.005, 13.611], [-4.104, 7.077, 13.64], [-3.888, 5.017, 13.666], [-0.406, 5.956, 14.589], [2.671, 8.783, 14.621], [3.02, 6.815, 14.689], [0.038, 3.973, 14.745], [0.314, 9.682, 14.956], [-2.696, 6.791, 15.096], [4.629, 5.723, 15.09], [1.623, 2.812, 15.122], [-5.22, 6.395, 15.161], [-2.152, 9.265, 15.197], [2.046, 5.221, 15.32], [-0.941, 2.349, 15.35], [-0.921, 7.758, 15.528], [-4.056, 4.808, 15.644], [1.064, 7.442, 15.78], [-1.992, 4.534, 15.781], [0.241, 4.164, 16.707], [3.289, 7.06, 16.666], [2.248, 3.83, 16.779], [-0.797, 0.914, 16.763], [-0.759, 6.382, 17.076], [2.297, 9.26, 17.114], [-2.665, 8.082, 17.225], [0.382, 10.98, 17.166], [-0.373, 8.764, 17.242], [-3.408, 5.85, 17.277], [3.948, 4.78, 17.352], [0.9, 1.87, 17.356], [1.278, 7.69, 17.763], [-1.744, 4.791, 17.758], [1.636, 5.725, 17.78], [-1.417, 2.817, 17.785], [2.002, 3.582, 18.773], [5.058, 6.483, 18.759], [-3.734, 7.419, 18.771], [-0.668, 10.329, 18.759], [-0.315, 4.51, 19.201], [2.738, 7.431, 19.184], [-2.073, 6.349, 19.231], [0.962, 9.246, 19.225], [0.217, 7.018, 19.326], [-2.823, 4.126, 19.34], [-1.673, 8.75, 19.406], [-4.727, 5.835, 19.401], [1.386, 5.466, 19.778], [-1.637, 2.585, 19.784], [3.396, 5.142, 19.86], [0.362, 2.23, 19.89]]}, "structure_relaxed_in_r2scan": {"lattice_angstrom": [[6.077, 5.808, 0.0], [-6.077, 5.808, 0.0], [-1.037, -0.942, 36.612]], "species": ["Ni", "Ni", "B", "B", "Ni", "Ni", "Ni", "Ni", "Ni", "Ni", "Ni", "Ni", "B", "B", "Ni", "Ni", "Ni", "Ni", "B", "B", "Ni", "Ni", "Ni", "Ni", "Ni", "Ni", "Ni", "Ni", "Ni", "Ni", "B", "B", "O", "O", "Ga", "O", "Ga", "O", "O", "O", "O", "O", "Ga", "Ga", "Ga", "Ga", "Ga", "Ga", "O", "O", "O", "O", "O", "O", "O", "O", "Ga", "Ga", "Ga", "Ga", "Ga", "Ga", "Ga", "Ga", "O", "O", "O", "O", "O", "O", "O", "O", "O", "O", "O", "O", "O", "O", "O", "O", "Ga", "Ga", "Ga", "Ga", "Ga", "Ga", "Ga", "Ga", "O", "O", "O", "O", "O", "O", "O", "O", "Ga", "Ga", "Ga", "Ga", "Ga", "Ga", "Ga", "Ga", "O", "O", "O", "O", "O", "O", "O", "O", "O", "O", "O", "O", "O", "O", "O", "O", "Ga", "Ga", "Ga", "Ga", "Ga", "Ga", "Ga", "Ga", "O", "O", "O", "O", "O", "O", "O", "O", "Ga", "Ga", "Ga", "Ga", "Ga", "Ga", "Ga", "Ga", "O", "O", "O", "O", "O", "O", "O", "O", "O", "O", "O", "O", "O", "O", "O", "O", "Ga", "Ga", "Ga", "Ga", "Ga", "Ga", "Ga", "Ga", "O", "O", "O", "O", "O", "O", "O", "O", "Ga", "Ga", "Ga", "Ga", "Ga", "Ga", "O", "O", "O", "O", "O", "O", "Ga", "O", "Ga", "O", "B", "B", "Ni", "Ni", "Ni", "Ni", "Ni", "Ni", "Ni", "Ni", "Ni", "Ni", "B", "B", "Ni", "Ni", "Ni", "B", "B", "Ni", "Ni", "Ni", "Ni", "Ni", "Ni", "Ni", "Ni", "B", "B", "Ni", "Ni", "Ni", "Ni", "B", "B", "Ni", "Ni", "Ni", "Ni", "Ni", "Ni", "Ni", "Ni", "B", "B", "Ni", "Ni", "Ni", "Ni", "B", "B", "Ni", "Ni", "Ni", "Ni", "Ni", "Ni", "Ni", "Ni", "B", "B", "Ni", "Ni"], "cartesian_positions_angstrom": [[-5.502, 5.762, -15.868], [-2.455, 8.651, -15.843], [-3.482, 5.448, -15.729], [-0.429, 8.338, -15.733], [-0.467, 2.129, -15.395], [2.618, 5.048, -15.391], [0.723, 6.77, -15.25], [-2.329, 3.887, -15.243], [3.008, 7.47, -15.22], [-0.032, 4.538, -15.216], [1.262, 9.31, -15.125], [-1.771, 6.399, -15.12], [4.592, 6.352, -14.79], [1.62, 3.48, -14.758], [-4.077, 7.312, -14.676], [-1.039, 10.208, -14.695], [-3.688, 5.234, -13.714], [-0.631, 8.129, -13.724], [-3.377, 3.226, -13.662], [-0.321, 6.132, -13.652], [0.026, 0.33, -13.426], [3.142, 3.251, -13.383], [0.498, 2.722, -13.292], [3.561, 5.67, -13.271], [-1.818, 2.099, -13.205], [1.243, 4.99, -13.263], [1.684, 7.404, -13.085], [-1.359, 4.536, -13.068], [0.739, 9.738, -12.774], [-2.257, 6.824, -12.773], [-4.344, 7.034, -12.594], [-1.239, 10.136, -12.549], [-4.441, 7.174, -11.124], [-1.481, 10.14, -11.035], [-0.099, 3.084, -11.018], [-1.567, 1.704, -10.947], [3.011, 2.968, -10.944], [1.572, 7.341, -10.938], [1.514, 4.196, -10.824], [-1.629, 4.308, -10.935], [-1.549, 7.402, -10.908], [1.536, 9.94, -10.89], [0.031, 8.516, -10.869], [-3.056, 2.91, -10.805], [4.576, 5.935, -10.022], [-4.552, 5.709, -9.969], [1.546, 5.786, -9.94], [-1.545, 5.839, -9.923], [-0.017, 2.881, -8.981], [3.04, 2.886, -8.969], [0.002, 0.046, -8.979], [3.088, 5.847, -8.953], [0.0, 5.87, -8.946], [-3.068, 5.854, -8.917], [-0.013, 8.695, -8.924], [-3.053, 2.902, -8.863], [1.504, 2.912, -7.938], [-1.541, 8.722, -7.886], [-1.499, 2.914, -7.879], [1.494, 8.723, -7.845], [-0.006, 11.551, -7.032], [3.048, 5.719, -7.029], [0.002, 5.724, -7.021], [-3.047, 5.728, -7.008], [1.523, 4.511, -7.007], [-1.515, 4.517, -6.966], [4.562, 4.51, -6.967], [-4.577, 4.523, -6.954], [-4.567, 7.158, -6.878], [-1.528, 7.146, -6.866], [4.567, 7.141, -6.867], [1.514, 7.136, -6.862], [-3.042, 5.965, -5.033], [-0.0, 0.159, -5.032], [0.0, 5.963, -5.036], [3.037, 5.962, -5.04], [-3.038, 8.578, -4.931], [0.0, 2.77, -4.931], [0.0, 8.578, -4.931], [3.038, 8.578, -4.931], [-1.519, 7.369, -4.864], [1.519, 1.561, -4.864], [1.519, 7.369, -4.864], [-1.519, 1.561, -4.864], [-3.038, 4.38, -4.054], [0.0, 10.188, -4.054], [0.0, 4.38, -4.054], [3.038, 4.38, -4.054], [-1.519, 4.423, -3.02], [-4.557, 4.423, -3.02], [1.519, 4.423, -3.02], [4.557, 4.423, -3.02], [-1.519, 7.234, -2.931], [-4.557, 7.234, -2.931], [1.519, 7.234, -2.931], [4.557, 7.234, -2.931], [0.0, 7.276, -1.897], [-3.038, 7.276, -1.897], [3.038, 7.276, -1.897], [0.0, 1.469, -1.897], [-1.519, 4.288, -1.087], [1.519, 10.096, -1.087], [1.519, 4.288, -1.087], [-1.519, 10.096, -1.087], [0.0, 3.079, -1.02], [-3.038, 3.079, -1.02], [3.038, 3.079, -1.02], [0.0, 8.886, -1.02], [0.0, 5.69, -0.913], [-3.038, 5.69, -0.913], [3.038, 5.69, -0.913], [0.0, 11.498, -0.913], [-1.519, 4.504, 0.913], [-4.557, 4.504, 0.913], [1.519, 4.504, 0.913], [4.557, 4.504, 0.913], [-1.519, 7.116, 1.02], [-4.557, 7.116, 1.02], [1.519, 7.116, 1.02], [4.557, 7.116, 1.02], [0.0, 5.907, 1.087], [-3.038, 5.907, 1.087], [3.038, 5.907, 1.087], [0.0, 0.099, 1.087], [-1.519, 2.918, 1.897], [1.519, 8.726, 1.897], [1.519, 2.918, 1.897], [-1.519, 8.726, 1.897], [0.0, 2.961, 2.931], [-3.038, 2.961, 2.931], [3.038, 2.961, 2.931], [0.0, 8.769, 2.931], [0.0, 5.772, 3.02], [-3.038, 5.772, 3.02], [3.038, 5.772, 3.02], [0.0, 11.58, 3.02], [1.519, 5.814, 4.054], [-1.519, 5.814, 4.054], [4.557, 5.814, 4.054], [-4.557, 5.814, 4.054], [0.0, 2.826, 4.864], [3.038, 8.634, 4.864], [-3.038, 8.634, 4.864], [0.0, 8.634, 4.864], [1.519, 1.616, 4.931], [-1.519, 1.616, 4.931], [-1.519, 7.424, 4.931], [1.519, 7.424, 4.931], [1.518, 4.233, 5.04], [-1.517, 4.226, 5.032], [-1.52, 10.039, 5.036], [1.523, 10.034, 5.031], [3.04, 3.062, 6.856], [0.01, 8.856, 6.866], [-0.013, 3.047, 6.871], [-3.023, 3.031, 6.88], [-3.024, 5.656, 6.94], [-0.004, 11.487, 6.953], [-0.008, 5.676, 6.97], [3.038, 5.683, 7.015], [-4.555, 4.459, 7.012], [4.56, 4.471, 7.028], [1.51, 4.475, 7.026], [-1.516, 4.442, 7.037], [-3.026, 7.272, 7.81], [-0.018, 1.463, 7.881], [0.032, 7.277, 7.88], [3.064, 7.283, 7.947], [-1.52, 7.287, 8.872], [-4.536, 7.281, 8.858], [1.544, 10.156, 8.92], [-1.506, 10.149, 8.956], [1.465, 4.341, 8.944], [1.527, 7.322, 8.965], [-1.538, 4.307, 8.998], [-1.491, 1.494, 9.001], [3.009, 4.433, 9.925], [-3.058, 4.519, 9.979], [0.035, 10.105, 9.963], [-0.017, 4.24, 10.021], [-1.567, 7.486, 10.798], [-4.513, 7.29, 10.8], [-0.019, 8.529, 10.871], [-3.015, 6.1, 10.895], [-3.087, 8.682, 10.918], [3.02, 6.017, 10.831], [-5.914, 5.838, 10.965], [-0.037, 5.851, 11.002], [1.512, 7.297, 10.956], [0.074, 2.664, 10.948], [4.697, 7.041, 11.022], [2.651, 8.996, 11.239], [-0.214, 5.907, 12.488], [-3.062, 3.216, 12.61], [-2.179, 6.356, 12.808], [3.001, 2.884, 13.053], [3.364, 5.314, 13.168], [-0.075, 11.481, 13.054], [0.41, 2.334, 13.15], [1.072, 4.584, 13.237], [4.17, 7.542, 13.244], [-1.448, 4.142, 13.375], [1.502, 6.992, 13.372], [-0.647, 8.065, 13.512], [-1.202, 9.982, 13.628], [-4.101, 7.044, 13.63], [-3.847, 5.001, 13.678], [-0.417, 5.938, 14.581], [2.66, 8.76, 14.621], [3.027, 6.79, 14.716], [0.042, 3.96, 14.774], [0.323, 9.687, 15.008], [-2.684, 6.794, 15.106], [4.663, 5.726, 15.148], [1.629, 2.808, 15.167], [-5.182, 6.386, 15.186], [-2.143, 9.274, 15.211], [2.031, 5.215, 15.347], [-0.955, 2.338, 15.344], [-0.924, 7.758, 15.55], [-4.038, 4.796, 15.656], [1.06, 7.428, 15.789], [-1.99, 4.521, 15.801], [0.235, 4.166, 16.72], [3.284, 7.064, 16.673], [2.239, 3.829, 16.798], [-0.797, 0.928, 16.783], [-0.751, 6.378, 17.093], [2.294, 9.258, 17.133], [-2.681, 8.083, 17.225], [0.365, 10.984, 17.186], [-0.377, 8.757, 17.263], [-3.414, 5.848, 17.285], [3.936, 4.781, 17.365], [0.894, 1.873, 17.369], [1.258, 7.696, 17.772], [-1.755, 4.8, 17.771], [1.625, 5.738, 17.788], [-1.426, 2.825, 17.788], [1.986, 3.594, 18.777], [5.039, 6.497, 18.765], [-3.742, 7.439, 18.794], [-0.689, 10.34, 18.774], [-0.325, 4.534, 19.2], [2.722, 7.454, 19.185], [-2.096, 6.375, 19.246], [0.941, 9.27, 19.25], [0.206, 7.036, 19.348], [-2.829, 4.139, 19.349], [-1.715, 8.776, 19.415], [-4.751, 5.86, 19.407], [1.372, 5.486, 19.768], [-1.653, 2.585, 19.765], [3.378, 5.162, 19.861], [0.345, 2.243, 19.895]]}}], "notes_on_the_results": {"notes": ["at electron barriers under 0.31 eV the Fermi level is inside r²SCAN's own conduction band, whose electrons may hold the barrier up", "the search could add or remove atoms at the chemical potentials given, as if from a reservoir, and the interface energy includes what that gained; had the two crystals been their only source, with pure elements left over, the same cells would give 2.46 J/m², or less if those elements reacted in turn", "the valence edge is the highest level on the k-mesh, without spin–orbit coupling, so the gap and the hole barrier may be a little over this method's converged values"]}, "run_times": ["structure search with the learned potential PET-MAD, 2 runs (255 to 272 atoms): 1,217 to 1,687 s each on 16 vCPUs (AMD EPYC).", "r²SCAN relaxation, 2 runs (255 to 272 atoms): 258 to 519 s each on 16 vCPUs (AMD EPYC).", "r²SCAN single point (272 atoms): 780 s on 60 vCPUs (AMD EPYC).", "r²SCAN single point (255 atoms): 596 s on 60 vCPUs (Intel Xeon)."]}